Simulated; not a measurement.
{"formula": "Ba2Cu2RhF12", "space_group": "P-1", "property": "relaxed structure and formation energy", "method": {"name": "r²SCAN+U (U = 3 eV on Cu)", "program": "dft", "known_error": "On oxides, oxysalts and halides of mono- and divalent Cu in our tests, each left out of the fit of its elements' energies, it missed measured formation enthalpies by 0.02 eV per atom on average. Its competing phases and elements may have used one too. Put on one zero, their energies agreed within 0.13 meV per atom in nine of ten, but about one magnetic run in fifty ended in another state."}, "notes": ["A learned potential took the relaxation's first steps, and DFT finished it. No distortion of lower symmetry was looked for, except any that an order of spins or orbitals brings, so the crystal may be unstable against one.", "The hull is built from a list of measured and predicted phases of these elements, in the same method. Most of those were relaxed by a learned potential and then loosely by DFT, which in a few left the potential's cell as it was.", "The energies of the metals with a U, and of O₂, F₂ and Cl₂, each have a shift that is fitted to measured formation enthalpies.", "A label such as F1 counts that element's sites, in the structure's order.", "The formation energy is relative to bcc Ba, Cu's fitted energy, fcc Rh and F₂'s fitted energy.", "Our list of phases has no other structure of this formula, so none was compared.", "Its gap is called direct or indirect in the zone of the magnetic cell, which is twice as large as the crystal's primitive cell and folds its bands.", "The calculation leaves out spin–orbit coupling, which is strong on Rh, and can change or remove the moments, and with them the order and any gap.", "r²SCAN+U can choose the wrong magnetic order, or give one to a crystal that really has none.", "Where Cu is beyond divalent, the gap and the moments can be false: r²SCAN with a U gave both to LaCuO₃, whose films are paramagnetic metals (Wang et al., arXiv:2504.07369, 2025)."], "caution": "Some of these results are doubtful; see the notes after them.", "structure": {"cell": {"a": 5.36, "b": 7.012, "c": 7.312, "alpha": 65.37, "beta": 70.04, "gamma": 72.52}, "sites": [["Ba", "2i", 0.2185, 0.2927, 0.2838], ["Cu", "2i", 0.4496, 0.714, 0.3343], ["Rh", "1a", 0, 0, 0], ["F", "2i", 0.0315, 0.7224, 1.0005], ["F", "2i", 0.0947, 0.8905, 0.2666], ["F", "2i", 0.232, 0.4551, 0.5607], ["F", "2i", 0.3347, 0.8441, 0.535], ["F", "2i", 0.3707, 1.0009, 0.8585], ["F", "2i", 0.474, 0.4071, 0.8662]], "relaxed_in": "r²SCAN+U (U = 3 eV on Cu)", "before_relaxation": {"source": "a guess, made by putting other elements into another crystal's structure, and relaxing or resizing it with learned potentials", "space_group": "P-1", "cell": {"a": 5.295, "b": 7.049, "c": 7.323, "alpha": 65.72, "beta": 71.02, "gamma": 71.33}, "sites": [["Ba", "2i", 0.2107, 0.302, 0.27], ["Cu", "2i", 0.4493, 0.7218, 0.3315], ["Rh", "1a", 0, 0, 0], ["F", "2i", 0.0342, 0.7173, 0.9964], ["F", "2i", 0.0984, 0.8818, 0.2667], ["F", "2i", 0.2359, 0.4427, 0.5654], ["F", "2i", 0.3322, 0.8445, 0.5321], ["F", "2i", 0.382, 0.9915, 0.8579], ["F", "2i", 0.4718, 0.4123, 0.8541]]}}, "values": {"formation_energy_eV_per_atom": -2.718, "energy_above_hull_meV_per_atom": 6, "band_gap_eV": 0.61, "gap_is_direct": true, "least_direct_gap_eV": 0.61, "density_g_per_cm3": 5.27, "volume_Å3_per_atom": 13.57, "magnetic_order": "antiferromagnetic", "kind_of_order_is_decided_in_this_method": false, "net_moment_μB_per_formula_unit": 0.0, "dimensions_of_bonding": 3, "is_polar": false, "nearest_neighbours_Å": {"Cu–F": 1.86, "Rh–F": 1.9, "Ba–F": 2.7}, "neighbours": {"Ba": "12 F at 2.70 to 3.14 Å [BaF₁₂ anticuboctahedron]", "Cu": "6 F at 1.86 to 2.20 Å [CuF₆ octahedron, uneven bonds, angles 82 to 99°]", "Rh": "6 F (4 at 1.90 and 2 at 1.96 Å) [RhF₆ octahedron, angles 87 to 93°]", "F1": "1 Rh at 1.90 Å and 2 Ba at 2.88 and 2.96 Å", "F2": "1 Rh at 1.96 Å, 1 Cu at 2.03 Å (Rh–F–Cu 128°) and 2 Ba at 3.05 and 3.14 Å", "F3": "2 Cu at 1.96 and 2.20 Å (92° apart) and 2 Ba at 2.73 and 2.74 Å", "F4": "1 Cu at 1.88 Å and 3 Ba (1 at 2.85, 1 at 2.91 and 1 at 3.07 Å)", "F5": "1 Rh at 1.90 Å, 1 Cu at 2.19 Å (Rh–F–Cu 125°) and 1 Ba at 2.77 Å", "F6": "1 Cu at 1.86 Å and 2 Ba at 2.70 and 2.76 Å"}, "shortest_distances_of_other_pairs_Å": {"Cu–Cu": 3.0, "Cu–Rh": 3.58, "Ba–Cu": 3.71}, "lowest_mixture_of_other_formulas": [{"formula": "BaRhF6", "space_group": "R-3", "share_of_atoms": 0.471, "formation_energy_eV_per_atom": -2.775, "structure_is_by_analogy": true}, {"formula": "Ba6Cu11F34", "space_group": "P-1", "share_of_atoms": 0.375, "formation_energy_eV_per_atom": -2.725, "structure_is_from": "the Materials Project"}, {"formula": "Ba2Cu5F14", "space_group": "C2/c", "share_of_atoms": 0.154, "formation_energy_eV_per_atom": -2.567, "structure_is_from": "the Materials Project"}], "energy_above_that_mixture_meV_per_atom": 6}, "notes_on_the_results": {"notes": ["The magnetic order is undecided, since the lowest states are too close to rank with confidence.", "Occupations of the d shells' natural orbitals, out of 1 for each spin, with U = 3 eV on Cu: Cu, majority 1.00 × 2, 0.99 × 3 and minority 1.00 × 2, 0.99, 0.96, 0.23.", "The electrons with a U may settle in several states, and this is the lowest that a search found in this cell.", "The crystal has moments on Rh, which has no U, and in our tests on such compounds the gap in r²SCAN+U was typically a third of HSE06's."]}, "run_times": {"relaxation_and_ground_state": ["The learned potential PET-MAD, first guess at the structure, which DFT may not use (17 atoms): 11 s on 4 vCPUs (AMD EPYC).", "r²SCAN+U single point, 31 runs: from 7 s (17 atoms, 80 k-points, light settings) to 60 s (68 atoms, 24 k-points, spin-polarised, light settings) on 16 vCPUs (AMD EPYC), summing to 12 min.", "r²SCAN+U search for the lowest filling of the orbitals, 2 runs (spin-polarised, light settings): 35 s (34 atoms, 6 k-points) and 44 s (17 atoms, 12 k-points) on 4 vCPUs (AMD EPYC).", "r²SCAN+U relaxation (17 atoms, 80 k-points, spin-polarised, 8 steps): 33 s on 16 vCPUs (AMD EPYC).", "r²SCAN+U single point with band energies, 2 runs (34 atoms, 96 k-points, spin-polarised): 66 s (bands at 60 k-points) and 2.3 min (bands at 153 k-points) on 16 vCPUs (AMD EPYC).", "Together these used 4.2 vCPU-hours."]}}